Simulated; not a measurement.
{"formula": "KMoP2O7", "space_group": "P2_1/c", "property": "a calculation that gave no result", "of": {"calculation": "magnetocrystalline anisotropy", "settings": {"functional": "r2SCAN", "self-consistent": false}}, "method": {"name": "magnetocrystalline anisotropy, for the crystal as relaxed in r²SCAN+U (U = 2.7 eV on Mo)", "program": "dft"}, "notes": ["The remaining notes are on the crystal's structure and ground state.", "The gap in r²SCAN+U may be too narrow, but a U on Mo or W can also open a gap in a crystal that is really a metal.", "r²SCAN+U can choose the wrong magnetic order, or give one to a crystal that really has none."], "structure": {"cell": {"a": 7.395, "b": 10.463, "c": 8.411, "beta": 107.02}, "sites": [["K", "4e", 0.1738, 0.1753, 0.0591], ["Mo", "4e", 0.2333, 0.5996, 0.2602], ["P", "4e", 0.1318, 0.6011, 0.8259], ["P", "4e", 0.445, 0.6404, 0.6961], ["O", "4e", 0.0102, 0.0017, 0.2171], ["O", "4e", 0.0728, 0.7317, 0.7462], ["O", "4e", 0.1295, 0.5972, 0.0028], ["O", "4e", 0.3203, 0.6059, 0.5245], ["O", "4e", 0.345, 0.5739, 0.8229], ["O", "4e", 0.3574, 0.0847, 0.761], ["O", "4e", 0.4603, 0.7172, 0.2378]], "relaxed_in": "r²SCAN+U (U = 2.7 eV on Mo)", "starting_structure": "a measured one from the Crystallography Open Database"}, "ground_state": {"method": "r²SCAN+U", "program": "dft", "energy_above_hull_meV_per_atom": 0, "magnetic_order": "antiferromagnetic"}, "notes_on_the_results": {"notes": ["The anisotropy is not settled, since second variation couldn't be solved, and self-consistent runs alone aren't made for an order of so low a symmetry. The finest k-mesh has 12 points, with a smearing of 0.05 eV."]}, "run_times": {"this_calculation": ["r²SCAN single point with force-theorem magnetic anisotropy, stopped by an error (88 atoms, 12 k-points, spin-polarised): 6.4 min on 16 vCPUs (Intel Xeon).", "r²SCAN single point (88 atoms, 12 k-points, spin-polarised): 2.5 min on 16 vCPUs (Intel Xeon).", "pymatgen, Ewald sums of magnetic dipoles: 2 s on 4 vCPUs (Intel Xeon).", "Together these used 2.4 vCPU-hours."]}}